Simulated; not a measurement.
{"formula": "Al11O15N", "space_group": "P1", "property": "point defect", "of": {"defect": "N on Al's site", "site": ["Al", "1a", 0.5196, 0.236, 0.8568]}, "method": {"name": "r²SCAN supercell at one k-point, searched from several starting structures in PBEsol, corrected for its size, and set against HSE06's band edges", "program": "VASP 6.6.1, with our DFT code for the band edges and the permittivity, our DFT code for the search for higher spins, and pydefect 0.10.1 for the correction"}, "notes": ["But for a few atoms, the crystal's cell is nearly 2 copies of a smaller one. The smaller cell's bands and phonon branches are folded into this one's zone, so a gap may be direct, or a state or mode lie at Γ, only by that folding.", "The remaining notes are on the crystal's structure and ground state.", "The gap in r²SCAN is typically 20 to 30% too narrow, by our tests."], "caution": "Some of these results are doubtful; see the notes after them.", "values": {"host_band_gap_eV": 5.96, "stable_charges": null, "transition_levels": [{"charges": "+2/+1", "above_valence_band_eV": 0.74, "below_conduction_band_eV": 5.22}, {"charges": "+1/0", "above_valence_band_eV": 1.09, "below_conduction_band_eV": 4.86}, {"charges": "0/-1", "above_valence_band_eV": 3.32, "below_conduction_band_eV": 2.63}, {"charges": "-1/-2", "above_valence_band_eV": 3.43, "below_conduction_band_eV": 2.52}, {"charges": "-2/-3", "above_valence_band_eV": null, "below_conduction_band_eV": null}, {"charges": "-3/-4", "above_valence_band_eV": null, "below_conduction_band_eV": null}], "formation_energy_with_fermi_level_at_valence_band_top_eV": {"+2": 5.92, "+1": 6.66, "0": 7.76, "-1": 11.08, "-2": 14.51, "-3": 19.0, "-4": null}, "formation_energy_with_fermi_level_in_mid_gap_eV": 7.76, "growth_for_these_energies": {"favours_the_defect": "most", "chemical_potentials_from_elements_at_0_K_eV": {"N": -1.03, "Al": -2.23}, "in_equilibrium_with": ["the phases into which the crystal would decompose, in its place", "N₂ gas at 1000 K and 1 bar", "solid AlN from the Materials Project"]}, "opposite_growth": {"chemical_potentials_from_elements_at_0_K_eV": {"N": -3.26, "Al": 0.0}, "in_equilibrium_with": ["the phases into which the crystal would decompose, in its place", "elemental Al", "solid AlN from the Materials Project"], "adds_to_formation_energy_eV": 4.46}, "unpaired_electrons": {"+2": 2, "+1": 1, "0": 0, "-1": 1, "-2": 2, "-3": 1, "-4": null}, "capture_of_a_carrier": {"charge_before": -1, "captures": "hole", "zero_phonon_line_eV": 3.32, "relaxation_energy_eV": null, "mean_phonon_energy_meV": null, "huang_rhys_factor": null, "classical_barrier_to_nonradiative_capture_eV": null, "emission_peak_if_radiative_eV": null, "emission_width_at_300_K_eV": null}}, "structure": {"cell": {"a": 5.58, "b": 5.642, "c": 7.872, "alpha": 89.85, "beta": 88.84, "gamma": 89.77}, "sites": [["Al", "1a", 0, 0, 0], ["Al", "1a", 0.0009, 0.4875, 0.0002], ["Al", "1a", 0.0145, 0.2455, 0.6168], ["Al", "1a", 0.0311, 0.7396, 0.3555], ["Al", "1a", 0.2668, 0.2421, 0.2382], ["Al", "1a", 0.2721, 0.7498, 0.7372], ["Al", "1a", 0.5007, 0.745, 0.1191], ["Al", "1a", 0.5196, 0.236, 0.8568], ["Al", "1a", 0.5343, 0.002, 0.4844], ["Al", "1a", 0.5328, 0.4884, 0.4743], ["Al", "1a", 0.7596, 0.7499, 0.738], ["O", "1a", 0.0163, 0.9745, 0.7453], ["O", "1a", 0.0171, 0.5157, 0.7461], ["O", "1a", 0.035, 0.4869, 0.2278], ["O", "1a", 0.0365, 0.9951, 0.2283], ["O", "1a", 0.242, 0.7405, 0.978], ["O", "1a", 0.2484, 0.2436, 0.9927], ["O", "1a", 0.2812, 0.2465, 0.4818], ["O", "1a", 0.283, 0.7342, 0.4968], ["O", "1a", 0.497, 0.4889, 0.245], ["O", "1a", 0.4975, 0.9958, 0.2508], ["O", "1a", 0.5161, 0.5079, 0.7297], ["O", "1a", 0.7531, 0.2488, 0.4987], ["O", "1a", 0.7619, 0.7383, 0.4896], ["O", "1a", 0.7754, 0.7425, 0.9853], ["O", "1a", 0.7877, 0.2458, 0.972], ["N", "1a", 0.5149, 0.9737, 0.727]], "relaxed_in": "r²SCAN", "starting_structure": "a calculated one from the Materials Project"}, "ground_state": {"method": "r²SCAN", "program": "our DFT code", "energy_above_hull_meV_per_atom": 53, "magnetic_order": "none"}, "notes_on_the_results": {"notes": ["Charges from +2 to −4 were calculated, in a supercell of 108 atoms whose images lie 11.1 Å apart. There, at one mean-value k-point, away from Γ, VASP relaxed 32 defect structures with PBEsol, and then, with r²SCAN, the best at each charge that the defect held. A relaxation stops, often at its first step in the second functional, once it is predicted to gain under 4 meV more in the first or 8 meV in the second, and that gain is counted. One that runs out of steps may have up to 50 meV left. The size correction (after Kumagai and Oba) uses a static permittivity of 8.5 to 9.1 by axis. Of three sites it is on the one that is lowest at a charge of +2, by 1.38 and 1.80 eV in PBEsol. Its other charges were started only there, and on another site its levels may differ. Of the eleven sites that Al has, only three were calculated.", "Aligned by the mean electrostatic potential, HSE06's valence-band top lies 0.82 eV below r²SCAN's, and its conduction-band bottom 0.07 eV above r²SCAN's, whose gap is 5.06 eV with the supercell's settings. Unless it is said below, a deep level stays put while those edges move, so its depth changes by that edge's shift.", "At a charge of +2, with two unpaired electrons and 50% of the atoms' spin on two N, it has 1 N at 1.20 Å and 1 O at 1.35 Å, where Al had 3 O at 1.77 to 1.84 Å and 1 N at 1.80 Å (of which 2 O are now 2.26 to 2.40 Å away), and lies 0.4 Å off the site. At a charge of +1, with one unpaired electron and 38% of the atoms' spin on one N, it has 1 N at 1.22 Å and 1 O at 1.34 Å, where Al had 3 O at 1.77 to 1.84 Å and 1 N at 1.80 Å (of which 2 O are now 2.30 Å away), and lies 0.4 Å off the site. At a charge of 0, it has 1 N at 1.17 Å and 1 O at 1.96 Å, where Al had 3 O at 1.77 to 1.84 Å and 1 N at 1.80 Å (of which 2 O are now 2.23 to 2.28 Å away), and lies 0.4 Å off the site. At a charge of −1, with one unpaired electron and 59% of the atoms' spin on one N, it has 1 N at 1.20 Å, where Al had 3 O at 1.77 to 1.84 Å and 1 N at 1.80 Å (of which 3 O are now 2.21 to 2.61 Å away), and lies 0.9 Å off the site, and one Al atom has moved 1.4 Å towards the defect's site. At a charge of −2, with two unpaired electrons and 64% of the atoms' spin on one N, it has 1 N at 1.28 Å, where Al had 3 O at 1.77 to 1.84 Å and 1 N at 1.80 Å (of which 3 O are now 2.36 to 2.43 Å away), and lies 0.8 Å off the site, and one Al atom has moved 1.6 Å towards the defect's site.", "These energies put the crystal 53 meV per atom above its competing phases of other formulas, so it is taken as level with them, which narrows the chemical potentials' range or fixes them.", "Where a closed shell's last filled and first empty orbitals lay close in energy and were at least partly localised, our DFT code relaxed it in r²SCAN both without spin and as a triplet. For the charge of +2, where they lay 0.67 eV apart, the triplet was then relaxed in VASP too, and there it lies 0.16 eV lower than the closed shell, and so takes its place. No state with opposed spins and no net moment was sought.", "At a charge of −1 the defect can capture a hole from the valence-band top, which frees 3.32 eV. The energy that the atoms then give to phonons is uncertain, since before they move the captured carrier may lie partly in a band, so it isn't given, and nor is what follows from it. Any error in HSE06's gap passes into these energies. The hole is taken from its band's edge, though by this method it first traps itself in this crystal, by 1.19 eV, which would lower the zero-phonon line by as much.", "A separate search, for the crystal's doping limits, found this defect lower at a charge of −4, though perhaps on another site. So a stable charge or a level may be missing or wrong here.", "N₂ and O₂ are taken as no richer than at 1000 K and 1 bar, and all else is at 0 K. No growth is in equilibrium with so unstable a crystal. Its own atoms' chemical potentials are on average 0.05 eV higher than those that are used, and one element's may be many times that, which would shift the formation energies, but not the levels.", "The size correction reaches 3.7 eV, so the energy at a charge of −3 and −4 is less sure. The level (+2/+1) lies inside r²SCAN's own valence band, and would leave the gap if it moved with that edge to HSE06's. By this method, the last hole at a charge of +2 and +1 is bound hardly more deeply, if at all, than one that traps itself in the perfect crystal, which gains 1.19 eV with its self-interaction avoided. So it may belong or pass to the host, and those charges may not be stable. The charge −1 is stable by only 0.05 eV, which is within this method's error, so it may not be stable at all. Its structure at a charge of −3 and −4 isn't described here, and may differ by bonds that are broken or made. Each charge's spin was chosen at a k-point that splits degenerate levels, and in PBEsol unless another came close there or a triplet was run as above, so a higher one may be the true one. Only the nearest neighbours are listed, so longer bonds may be left out. HSE06 often makes so wide a gap too narrow, by a few tenths of an eV or, in the widest, by over 2 eV, so levels may lie further from one edge or both than is given, and one just inside the true gap may be missed. The edges' error also passes into the formation energies of charged states, and of those with a shallow or localised carrier.", "At some charges this defect may have a lower structure than the one that is described here, on this site or another. So the values that this is likeliest to change aren't given, and the others are for the structures that were found."], "on_the_method": {"known_error": "This sort of defect wasn't checked systematically, but donors' levels deeper than 0.1 eV were 0.4 eV from measured ones on average, and anion vacancies' 0.6 eV; formation energies were 0.5 eV off for Schottky and Frenkel pairs, nearly all in halides, and a like calculation of neutral oxygen vacancies was 0.8 eV off."}}, "run_times": {"this_property": ["Our DFT code, r²SCAN single point (27 atoms, 36 k-points): 31 s on 4 vCPUs (Intel Xeon Platinum 8375C).", "Our DFT code, HSE06 single point with band energies (27 atoms, 24 k-points, bands at 1 k-point): 1.7 min on 16 vCPUs (AMD EPYC).", "Our DFT code, r²SCAN single point with band energies (27 atoms, 72 k-points, bands at 4 k-points): 13 s on 16 vCPUs (AMD EPYC).", "Our DFT code, r²SCAN DFPT Γ-point phonons, permittivity and Born charges with their ground state (27 atoms, 36 k-points, further k-points of its own for the field's response): 62 s on 16 vCPUs (AMD EPYC).", "pydefect, finite-size charge corrections, 36 runs: 2 to 4 s each on 4 vCPUs, summing to 81 s.", "Our DFT code, r²SCAN relaxation of a supercell's atoms, to compare its spins, 2 runs (108 atoms, 1 k-point): 2.1 min (5 steps) and 8.2 min (spin-polarised, 6 steps) on 4 vCPUs (Intel Xeon).", "Its runs, timed or not, include those on the perfect crystal, and any on an element, but not those behind its hull of competing phases."]}}